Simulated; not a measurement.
{"material": "amorphous Ca₀.₈Ti₀.₂O₁.₂ on 4H-SiC", "family": "amorphous insulators on GaN and silicon carbide", "design": {"channel": "4H-SiC", "host": "Ca", "guest": "Ti", "share": 0.2, "nitrogen": 0}, "what": "one cell of amorphous Ca₀.₈Ti₀.₂O₁.₂", "formula": "Ca40Ti10O60", "method": "Quenched from the melt with the learned potential PET-MAD, which also gave the vibrations, and relaxed with its cell in r²SCAN (our DFT code). The gap with vibrations is from one snapshot, so its difference from the gap at rest is noisy. A gap is at Γ. It passes over one filled level for every 20 anions, and up to as many empty ones that are spread over fewer than ten atoms. The optical permittivity is from r²SCAN in VASP.", "check_against_measurements": {"summary": "Barriers for holes were compared with 18 photoemission values from three groups, mostly of simple oxides on GaN. A change of insulator within one group's values was 0.63 eV off, against 1.03 eV for predicting no change, but among the metal oxides alone it was hardly better than predicting no change. Barriers for electrons failed the same check (1.6 eV off, no better than no change), and oxynitrides, the interface's own dipole and the other properties are unchecked.", "properties": {"barrier for holes": {"bar": "missed, with an error in a change of 0.63 eV, where 0.5 was allowed and predicting no change gives 1.03", "least_change_taken_as_resolved": "0.65 eV"}}, "failed": {"barrier for electrons": "an error in a change of 1.63 eV, against a bar of 0.50 and 1.60 for predicting no change"}}, "known_limit": "Against 12 measured cases on GaN and SiC, ten of this method's conduction edges were within about 0.8 eV, as often high as low. MgO's was about 3 eV too low, and that of an oxide of Al and Ti 1.5 eV too high. So a change in the barrier for electrons between insulators was no better than predicting none.", "caveats": ["By our own rule, a cell is partly crystallised if its cations' strongest Bragg peak is over half a perfect crystal's. Glassy ones have 0.15 to 0.4 of it, and some lie between.", "The hybrid's gaps of these glasses can miss those of real films by about 2 eV either way. Silica's is 9.9 eV against a measured 8.9 (Afanas'ev and Stesmans, 2000), and MgO's barriers on GaN are 2.3 eV for holes and 0.1 for electrons, against a measured 1.2 and 2.8 (Supardan and colleagues, 2019)."], "quench_ps": 13.8, "partly_crystallised": false, "density_g_cm3": 2.929, "optical_permittivity_zz": 3.253, "gap_ev": {"r2scan": 3.587, "hse06": 4.306, "dielectric_dependent_pbe0": 5.546, "dielectric_dependent_pbe0_with_vibrations": 5.657}, "cations": {"Ca": {"anions_around": 5.275, "median_bond_angstrom": 2.34}, "Ti": {"anions_around": 4.4, "median_bond_angstrom": 1.844}}, "largest_force_left_ev_angstrom": 0.041, "structure_from_learned_potential": {"lattice_angstrom": [[12.017, 0.0, 0.0], [0.0, 12.017, 0.0], [0.0, 0.0, 12.017]], "sites_fractional": [["Ca", 0.1961, 0.1753, 0.5875], ["O", 0.486, 0.5311, 0.0432], ["Ti", 0.6599, 0.3377, 0.3105], ["Ca", 0.3593, 0.6225, 0.9174], ["Ca", 0.4335, 0.0858, 0.425], ["Ca", 0.3526, 0.9295, 0.1343], ["O", 0.702, 0.7372, 0.9254], ["Ca", 0.5662, 0.6069, 0.4098], ["Ca", 0.9097, 0.2967, 0.3458], ["O", 0.308, 0.2436, 0.4322], ["Ca", 0.7778, 0.5905, 0.8315], ["O", 0.4491, 0.9739, 0.7628], ["Ti", 0.8427, 0.7489, 0.018], ["Ca", 0.9573, 0.9761, 0.1077], ["Ca", 0.0339, 0.2498, 0.0807], ["Ca", 0.9553, 0.1851, 0.6704], ["O", 0.5096, 0.1788, 0.8503], ["Ti", 0.0048, 0.5364, 0.3373], ["Ca", 0.1093, 0.7359, 0.0348], ["O", 0.8181, 0.1145, 0.374], ["O", 0.2973, 0.4839, 0.5544], ["O", 0.746, 0.3289, 0.4445], ["O", 0.8738, 0.8892, 0.9608], ["Ca", 0.3195, 0.8801, 0.8735], ["O", 0.009, 0.1006, 0.2429], ["O", 0.3161, 0.218, 0.729], ["Ca", 0.4091, 0.2436, 0.2295], ["O", 0.8178, 0.5546, 0.6559], ["O", 0.484, 0.753, 0.5171], ["O", 0.0421, 0.0899, 0.983], ["O", 0.8008, 0.0595, 0.631], ["O", 0.5569, 0.3448, 0.1749], ["O", 0.0866, 0.3074, 0.66], ["Ti", 0.4252, 0.1143, 0.7016], ["Ca", 0.6831, 0.1067, 0.2211], ["Ca", 0.2629, 0.3916, 0.0758], ["O", 0.4857, 0.6417, 0.2406], ["Ti", 0.7889, 0.9245, 0.6963], ["O", 0.6962, 0.4314, 0.9068], ["O", 0.1782, 0.293, 0.213], ["Ca", 0.1864, 0.1387, 0.3086], ["O", 0.3457, 0.0483, 0.5839], ["Ti", 0.4477, 0.1297, 0.9813], ["O", 0.1515, 0.3286, 0.9432], ["Ca", 0.0635, 0.9321, 0.578], ["Ca", 0.4331, 0.581, 0.6581], ["Ti", 0.7977, 0.3182, 0.8996], ["O", 0.7769, 0.9605, 0.169], ["Ca", 0.0169, 0.954, 0.8547], ["O", 0.8084, 0.2926, 0.7445], ["Ca", 0.8068, 0.7948, 0.2693], ["O", 0.907, 0.3727, 0.9883], ["O", 0.4341, 0.7978, 0.9997], ["Ca", 0.5761, 0.7048, 0.0766], ["O", 0.7467, 0.185, 0.9437], ["O", 0.6963, 0.7495, 0.4185], ["Ca", 0.5644, 0.827, 0.8205], ["O", 0.5461, 0.0624, 0.0757], ["O", 0.5689, 0.2112, 0.3508], ["O", 0.0493, 0.1038, 0.4712], ["O", 0.4064, 0.7358, 0.7643], ["O", 0.1961, 0.8072, 0.5932], ["O", 0.0211, 0.4233, 0.4374], ["Ca", 0.2221, 0.4014, 0.3753], ["O", 0.5401, 0.1832, 0.6209], ["O", 0.2118, 0.5761, 0.039], ["O", 0.9568, 0.896, 0.3969], ["Ti", 0.6097, 0.8353, 0.5036], ["O", 0.9247, 0.6438, 0.9472], ["Ca", 0.7136, 0.414, 0.6084], ["Ca", 0.4263, 0.3429, 0.5513], ["Ca", 0.0808, 0.7157, 0.7331], ["Ca", 0.9993, 0.4725, 0.6293], ["O", 0.7573, 0.6764, 0.1297], ["O", 0.7688, 0.2931, 0.2197], ["Ca", 0.1989, 0.639, 0.5123], ["Ca", 0.6836, 0.141, 0.4954], ["O", 0.3479, 0.0624, 0.2634], ["Ca", 0.0546, 0.4911, 0.9411], ["O", 0.1448, 0.8214, 0.8786], ["Ca", 0.7183, 0.999, 0.9941], ["O", 0.6896, 0.8224, 0.6382], ["O", 0.3975, 0.2606, 0.0358], ["O", 0.5887, 0.9748, 0.4554], ["Ca", 0.2953, 0.6404, 0.2016], ["Ca", 0.6745, 0.1473, 0.7679], ["O", 0.9147, 0.6544, 0.3528], ["Ca", 0.5105, 0.3783, 0.9228], ["O", 0.0289, 0.6434, 0.5624], ["O", 0.3994, 0.4748, 0.8092], ["Ti", 0.5017, 0.4891, 0.1892], ["O", 0.5527, 0.4811, 0.5526], ["O", 0.3224, 0.0436, 0.9704], ["Ti", 0.9486, 0.0458, 0.371], ["O", 0.3647, 0.447, 0.2421], ["Ca", 0.8589, 0.6963, 0.5372], ["O", 0.9551, 0.4516, 0.2237], ["O", 0.644, 0.491, 0.2855], ["O", 0.1501, 0.5975, 0.3265], ["Ca", 0.2286, 0.4001, 0.7533], ["Ca", 0.068, 0.7782, 0.2959], ["Ca", 0.7974, 0.4798, 0.1317], ["O", 0.0888, 0.0615, 0.7173], ["O", 0.1061, 0.54, 0.7745], ["O", 0.704, 0.9661, 0.812], ["Ca", 0.1825, 0.1574, 0.8752], ["O", 0.9254, 0.8559, 0.6965], ["O", 0.213, 0.8078, 0.1805], ["O", 0.9583, 0.787, 0.1403], ["Ca", 0.3652, 0.8621, 0.6217]]}, "structure_after_r2scan": {"lattice_angstrom": [[11.921, -0.057, 0.069], [-0.057, 12.025, 0.24], [0.069, 0.24, 12.034]], "sites_fractional": [["Ca", 0.1949, 0.1797, 0.5853], ["O", 0.4852, 0.5354, 0.0455], ["Ti", 0.6636, 0.338, 0.3105], ["Ca", 0.3578, 0.6232, 0.9165], ["Ca", 0.433, 0.0871, 0.4264], ["Ca", 0.3578, 0.9338, 0.1369], ["O", 0.7013, 0.7305, 0.9263], ["Ca", 0.5676, 0.6073, 0.4095], ["Ca", 0.9153, 0.301, 0.3455], ["O", 0.3096, 0.2463, 0.4278], ["Ca", 0.7775, 0.5886, 0.8308], ["O", 0.4502, 0.9761, 0.7643], ["Ti", 0.8381, 0.7433, 0.0193], ["Ca", 0.9536, 0.9739, 0.0996], ["Ca", 0.0377, 0.2389, 0.0756], ["Ca", 0.9522, 0.1854, 0.6697], ["O", 0.5069, 0.1828, 0.849], ["Ti", 0.0036, 0.5422, 0.3428], ["Ca", 0.1061, 0.7323, 0.0366], ["O", 0.8184, 0.1155, 0.3622], ["O", 0.2979, 0.4867, 0.5626], ["O", 0.7473, 0.3241, 0.4446], ["O", 0.8699, 0.8845, 0.959], ["Ca", 0.3177, 0.885, 0.8774], ["O", 0.0173, 0.0872, 0.2333], ["O", 0.32, 0.2266, 0.7185], ["Ca", 0.4137, 0.2428, 0.2298], ["O", 0.8205, 0.5511, 0.6572], ["O", 0.4817, 0.745, 0.5229], ["O", 0.0356, 0.0891, 0.9691], ["O", 0.7996, 0.0585, 0.6296], ["O", 0.5618, 0.3481, 0.1717], ["O", 0.0876, 0.3052, 0.6707], ["Ti", 0.4254, 0.1166, 0.6992], ["Ca", 0.6898, 0.1222, 0.2021], ["Ca", 0.2625, 0.3907, 0.0762], ["O", 0.4825, 0.6401, 0.2421], ["Ti", 0.7866, 0.9222, 0.6974], ["O", 0.7019, 0.4283, 0.9147], ["O", 0.1675, 0.2956, 0.2146], ["Ca", 0.1863, 0.1389, 0.3092], ["O", 0.3423, 0.0523, 0.5864], ["Ti", 0.4425, 0.1326, 0.9807], ["O", 0.1557, 0.3274, 0.9436], ["Ca", 0.0637, 0.9356, 0.5734], ["Ca", 0.4372, 0.5841, 0.6592], ["Ti", 0.7978, 0.3107, 0.9064], ["O", 0.7743, 0.9646, 0.1673], ["Ca", 0.0148, 0.9493, 0.8491], ["O", 0.8076, 0.2877, 0.7522], ["Ca", 0.8062, 0.7965, 0.2697], ["O", 0.9105, 0.3623, 0.9909], ["O", 0.4414, 0.8045, 0.9957], ["Ca", 0.5738, 0.7044, 0.079], ["O", 0.7399, 0.1787, 0.9557], ["O", 0.6964, 0.7514, 0.4216], ["Ca", 0.5605, 0.8247, 0.8238], ["O", 0.5376, 0.0594, 0.0761], ["O", 0.5741, 0.2058, 0.3441], ["O", 0.0463, 0.1113, 0.4617], ["O", 0.4019, 0.7379, 0.7649], ["O", 0.1987, 0.8117, 0.5853], ["O", 0.0185, 0.4237, 0.4422], ["Ca", 0.218, 0.4004, 0.3692], ["O", 0.5433, 0.1825, 0.6171], ["O", 0.2105, 0.5747, 0.039], ["O", 0.958, 0.8967, 0.4012], ["Ti", 0.6076, 0.83, 0.5091], ["O", 0.9171, 0.6295, 0.9606], ["Ca", 0.7161, 0.4112, 0.6064], ["Ca", 0.4235, 0.3445, 0.5541], ["Ca", 0.0909, 0.7163, 0.7282], ["Ca", 0.0034, 0.4731, 0.6334], ["O", 0.7528, 0.6798, 0.1366], ["O", 0.7762, 0.3039, 0.2182], ["Ca", 0.2063, 0.6436, 0.5075], ["Ca", 0.6851, 0.1341, 0.4898], ["O", 0.3469, 0.0612, 0.2667], ["Ca", 0.0563, 0.4879, 0.9434], ["O", 0.1432, 0.8186, 0.8767], ["Ca", 0.7067, 0.9878, 0.9961], ["O", 0.6861, 0.8192, 0.6439], ["O", 0.3976, 0.2615, 0.0389], ["O", 0.5802, 0.9706, 0.4668], ["Ca", 0.2949, 0.6385, 0.1978], ["Ca", 0.6724, 0.145, 0.7698], ["O", 0.9157, 0.6606, 0.3589], ["Ca", 0.5144, 0.3826, 0.9313], ["O", 0.0355, 0.6439, 0.5624], ["O", 0.4032, 0.4786, 0.8154], ["Ti", 0.5021, 0.489, 0.1921], ["O", 0.5543, 0.4803, 0.556], ["O", 0.3159, 0.0473, 0.9687], ["Ti", 0.9487, 0.0453, 0.3641], ["O", 0.363, 0.4421, 0.2412], ["Ca", 0.8643, 0.6999, 0.5395], ["O", 0.9551, 0.4653, 0.228], ["O", 0.64, 0.49, 0.2905], ["O", 0.1517, 0.6003, 0.3268], ["Ca", 0.2336, 0.4039, 0.7533], ["Ca", 0.0703, 0.7839, 0.2947], ["Ca", 0.8053, 0.4811, 0.1221], ["O", 0.0869, 0.0602, 0.7101], ["O", 0.1085, 0.5405, 0.777], ["O", 0.703, 0.9635, 0.8134], ["Ca", 0.1763, 0.1629, 0.8631], ["O", 0.9244, 0.8537, 0.6948], ["O", 0.2164, 0.8067, 0.1745], ["O", 0.9585, 0.7875, 0.1416], ["Ca", 0.367, 0.8654, 0.6219]]}, "run_times": ["r²SCAN and HSE06 on the channel's crystal in our DFT code (8 atoms): 8 s on 16 vCPUs (Intel Xeon).", "melt, quench and vibrations of the glass with PET-MAD, 6 runs (110 atoms): 1,774 to 5,575 s each on 4 vCPUs (AMD EPYC).", "r²SCAN relaxation of the glass in our DFT code, 6 runs (110 atoms): 183 to 879 s each on 16 vCPUs (Intel Xeon).", "levels of the glass in our DFT code, once with HSE06 and twice with dielectric-dependent PBE0, 6 runs (110 atoms): 366 to 695 s each on 16 vCPUs (AMD EPYC, Intel Xeon).", "melt and quench of the insulator on the channel with PET-MAD, 10 runs (279 atoms): 782 to 3,190 s each on 16 vCPUs (AMD EPYC, Intel Xeon).", "r²SCAN relaxation of the stack in our DFT code, 10 runs (375 atoms): 190 to 573 s each on 16 vCPUs (AMD EPYC, Intel Xeon)."]}